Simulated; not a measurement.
{"formula": "KY(SeO3)2", "space_group": "Pnma", "property": "spin–orbit splittings at the band edges", "method": {"name": "r²SCAN with spin–orbit coupling", "program": "dft", "known_error": "In our tests on 11 semiconductors with no atom heavier than tellurium, r²SCAN's split-off energies were typically 5% under the measured ones (in Carrier and Wei, arXiv:cond-mat/0403409), while its gaps are usually too narrow, and its spin splittings have had only one test against measurement (Sakano et al., arXiv:1205.3005)."}, "notes": ["The bands, and so the gap, were made self-consistent with spin–orbit coupling, with no atom moved.", "The crystal has an inversion, which with time reversal keeps every level twofold, so no band's spins are split.", "Coordinates of k are in the reciprocal axes of the conventional cell.", "The remaining notes are on the crystal's structure and ground state.", "The gap in r²SCAN is typically 20 to 30% too narrow, by our tests."], "structure": {"cell": {"a": 13.432, "b": 5.737, "c": 8.705}, "sites": [["K", "4c", 0.1245, 0.25, 0.0053], ["Y", "4c", 0.4027, 0.25, 0.1925], ["Se", "4c", 0.2057, 0.25, 0.4885], ["Se", "4c", 0.4313, 0.25, 0.7802], ["O", "4c", 0.3255, 0.25, 0.4247], ["O", "4c", 0.475, 0.25, 0.9623], ["O", "8d", 0.0057, 0.5206, 0.2029], ["O", "8d", 0.2085, 0.0186, 0.6101]], "relaxed_in": "r²SCAN", "starting_structure": "a measured one from the Crystallography Open Database"}, "values": {"r²SCAN_gap_without_the_coupling_eV": 4.74, "r²SCAN_gap_with_the_coupling_eV": 4.73, "valence_top_at": "Γ", "conduction_bottom_at": "near k = (0, 0.08, 0.29)", "valence_spin_splitting_meV": 0, "valence_spin_splitting_coefficient_α_eV_Å": 0, "conduction_spin_splitting_meV": 0, "conduction_spin_splitting_coefficient_α_eV_Å": 0}, "ground_state": {"method": "r²SCAN", "program": "dft", "energy_above_hull_meV_per_atom": 0, "magnetic_order": "none"}, "notes_on_the_results": {"notes": ["Without the coupling, neither edge is a threefold level that lies clear of the other bands, so no split-off energy is given."]}, "run_times": {"this_property": ["r²SCAN+SOC single point with band energies (40 atoms, 16 k-points, with a search for the band edges over many further k-points): 78 s on 16 vCPUs (AMD EPYC)."]}}